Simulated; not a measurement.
{"formula": "TlIn5I6", "space_group": "C2/m", "property": "electric field gradients and quadrupole couplings", "method": {"name": "r²SCAN+rVV10", "program": "dft", "known_error": "In our tests on 74 crystals, 83 quadrupole couplings of various elements lay typically 10% from the measured ones, and within 25% four times in five, though small ones can be far off."}, "notes": ["The gradients are for atoms at rest. Vzz is the tensor's principal value of largest size. A coupling is the size of eQVzz/h, for the isotope's tabulated quadrupole moment Q (Stone, IAEA, INDC(NDS)-0833, 2021). A site's number counts its element's sites in the structure's order.", "Spin–orbit coupling is left out, which can move the gradients at and beside Tl, In and I. In our tests it moved some heavy elements' by next to nothing, and Bi's in Bi₂Se₃ by over half.", "We haven't compared a gradient at Tl with measurement, so the known error doesn't cover it.", "The remaining notes are on the crystal's structure and ground state.", "Without spin–orbit coupling, the gap in r²SCAN+rVV10 of a halide of Tl or Pb is typically about 10% too narrow."], "caution": "Some of these results are doubtful; see the notes after them.", "values": {"sites": {"Tl": {"Vzz_1e21_V_per_m2": -0.24, "asymmetry": 0.13}, "In1": {"Vzz_1e21_V_per_m2": 0.21, "asymmetry": 0.78, "isotope": "115In", "quadrupole_coupling_size_MHz": 3.98, "highest_NQR_line_MHz": 0.629}, "In2": {"Vzz_1e21_V_per_m2": 0.082, "asymmetry": 0.92, "isotope": "115In", "quadrupole_coupling_size_MHz": 1.54, "highest_NQR_line_MHz": 0.238}, "In3": {"Vzz_1e21_V_per_m2": -0.124, "asymmetry": 0.19, "isotope": "115In", "quadrupole_coupling_size_MHz": 2.31, "highest_NQR_line_MHz": 0.384}, "I1": {"Vzz_1e21_V_per_m2": -1.01, "asymmetry": 0.17, "Vzz_axis": "along its bonds to In and Tl", "isotope": "127I", "quadrupole_coupling_size_MHz": 16.9, "highest_NQR_line_MHz": 5.03}, "I2": {"Vzz_1e21_V_per_m2": -1.06, "asymmetry": 0.19, "Vzz_axis": "along its bonds to In and Tl", "isotope": "127I", "quadrupole_coupling_size_MHz": 17.6, "highest_NQR_line_MHz": 5.25}}}, "structure": {"cell": {"a": 8.444, "b": 14.62, "c": 8.442, "beta": 109.46}, "sites": [["Tl", "2a", 0, 0, 0], ["In", "2d", 0, 0.5, 0.5], ["In", "4g", 0, 0.3328, 0], ["In", "4h", 0, 0.1653, 0.5], ["I", "4i", 0.2525, 0, 0.7503], ["I", "8j", 0.2483, 0.3323, 0.7483]], "relaxed_in": "r²SCAN+rVV10", "starting_structure": "a calculated one from the Alexandria database"}, "ground_state": {"method": "r²SCAN+rVV10", "program": "dft", "energy_above_hull_meV_per_atom": 55, "magnetic_order": "none"}, "notes_on_the_results": {"notes": ["By Löwdin's projections, I1's p orbital along the axis of Vzz holds 1.73 electrons, and the two across it 1.73 each on average; I2's p orbital along the axis of Vzz holds 1.74 electrons, and the two across it 1.73 each on average. These counts move charge from anions to cations, so they compare only between sites with like neighbours, and to about 0.03 electron. In our tests an imbalance of under 0.2 electron followed the gradient poorly.", "Where the asymmetry is near 1, Vzz's sign and axis say little."]}, "run_times": {"this_property": ["r²SCAN+rVV10 single point with electric field gradients (12 atoms, 84 k-points): 6 s on 16 vCPUs (AMD EPYC).", "r²SCAN+rVV10 single point (12 atoms, 84 k-points): 9 s on 16 vCPUs (AMD EPYC).", "Together these used 4.0 vCPU-minutes."]}}